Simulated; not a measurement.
{"formula": "Ba4GdPd3O12", "space_group": "C2/m", "property": "band gap", "method": {"name": "HSE06, without phonons or spin–orbit coupling", "program": "The DFT code, with its own PAW data", "known_error": "We have no test on such crystals, and in our tests on nine compounds of Pd, Pt or Ir without moments, none an oxide, fluoride or chloride, HSE06 missed the measured gap by 0.3 eV on average, either way."}, "notes": ["HSE06 with spin–orbit coupling isn't set up here for magnets.", "The remaining notes are on the crystal's structure and ground state.", "Without a U, r²SCAN can turn an insulating oxide or halide with moments into a metal.", "r²SCAN can choose the wrong magnetic order in a metal."], "caution": "Some of these results are doubtful; see the notes after them.", "structure": {"cell": {"a": 10.178, "b": 5.858, "c": 10.835, "beta": 112.49}, "sites": [["Ba", "4i", 0.1301, 0, 0.3804], ["Ba", "4i", 0.2756, 0, 0.8581], ["Gd", "2a", 0, 0, 0], ["Pd", "2d", 0, 0.5, 0.5], ["Pd", "4i", 0.4294, 0, 0.2368], ["O", "4i", 0.2366, 0, 0.1001], ["O", "4i", 0.378, 0, 0.6076], ["O", "8j", 0.0117, 0.2592, 0.8555], ["O", "8j", 0.1144, 0.2751, 0.6402]], "relaxed_in": "r²SCAN", "starting_structure": "a guess, made by putting other elements into another crystal's structure, and relaxing or resizing it with learned potentials"}, "values": {"band_gap_eV": 0.15, "gap_type": null, "least_direct_gap_eV": null, "band_gap_with_spin_orbit_eV": null}, "ground_state": {"method": "r²SCAN", "program": "dft", "energy_above_hull_meV_per_atom": 4, "band_gap_eV": 0.0, "magnetic_order": "ferromagnetic"}, "notes_on_the_results": {"notes": ["By itself the majority spin has a gap of 0.15 eV, and the minority spin one of 3.40.", "The band edges were sought over the whole zone, but the least direct gap wasn't.", "HSE06's state is the lowest that the DFT code found in a search among other orbitals, spin states and valences, in the ground state's cell and magnetic order.", "It lies 1.2 meV per atom below the state that HSE06 reaches without a search, which over the whole zone has no gap, or one under 0.05 eV.", "So the result hangs on a very small difference in energy.", "Its electrons have less symmetry than the structure, which wasn't relaxed in that state.", "A distortion would probably widen the gap.", "The search can miss a lower state, and doesn't try orders of the charges or orbitals that need a larger cell.", "The gap is from a k-mesh of 64 points, and changes by under 1% on one of 242.", "HSE06 can hold up moments and open a false gap in a compound of a 4d or 5d metal that is really a metal, as many ruthenates and molybdates are.", "The remaining notes are on the crystal's structure and ground state.", "The ground state's Fermi level lies about 0.2 eV below a gap of about 2.0 eV, with 1 hole between them for every 20 atoms. A functional without exact exchange, or a high symmetry, can spread out a carrier that the real crystal traps."]}, "run_times": {"this_property": ["HSE06 single point (20 atoms, 64 k-points, spin-polarised): 2.7 min on 16 vCPUs (Intel Xeon).", "HSE06 search for a lower state of the electrons (20 atoms, 64 k-points, spin-polarised): 49 min on 16 vCPUs (Intel Xeon).", "HSE06 single point with a search for the band edges (20 atoms, 64 k-points, spin-polarised): 1.7 min on 16 vCPUs (Intel Xeon).", "HSE06 single point with a search for the band edges, on a denser k-mesh (20 atoms, 242 k-points, spin-polarised): 6.7 min on 16 vCPUs (Intel Xeon).", "HSE06 single point, repeated for the band edges of the state without a search (20 atoms, 64 k-points, spin-polarised): 68 s on 16 vCPUs (Intel Xeon).", "HSE06 single point for the band edges of the state without a search (20 atoms, 64 k-points, spin-polarised): 77 s on 16 vCPUs (Intel Xeon).", "Together these used 17 vCPU-hours."]}}